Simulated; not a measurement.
{"formula": "NdBO3", "space_group": "Pnma", "property": "band gap", "method": {"name": "HSE06, without phonons or spin–orbit coupling", "program": "our DFT code"}, "notes": ["HSE06's band edges were sought on its k-mesh, at points where the ground state's bands lie at or near their edges, and where its own levels pointed to a narrower gap. So a place that symmetry doesn't fix is usually taken from those bands, and is only rough.", "Real 4f levels can lie within the gap, and absorb light below it.", "Coordinates of k are in the reciprocal axes of the conventional cell.", "The remaining notes are on the crystal's structure and ground state.", "Nd is calculated as trivalent, with its 4f electrons held in the core, so their moment and levels are left out. Its PAW file is pslibrary's, regenerated with an added f projector that was set by agreement with VASP."], "structure": {"cell": {"a": 5.744, "b": 5.048, "c": 8.1}, "sites": [["Nd", "4c", 0.2422, 0.25, 0.0848], ["B", "4c", 0.0832, 0.25, 0.7377], ["O", "4c", 0.099, 0.25, 0.5696], ["O", "8d", 0.0876, 0.0157, 0.8235]], "relaxed_in": "r²SCAN", "starting_structure": "a measured one from the Crystallography Open Database"}, "values": {"band_gap_eV": 6.38, "gap_type": "direct", "valence_top_at": "near k = (0.3, 0, 0)", "conduction_bottom_at": "near k = (0.3, 0, 0)", "least_direct_gap_eV": 6.38}, "ground_state": {"method": "r²SCAN", "program": "our DFT code", "energy_above_hull_meV_per_atom": 0, "band_gap_eV": 5.24, "magnetic_order_without_4f_moments": "none"}, "notes_on_the_results": {"on_the_method": {"known_error": "In our tests on 19 crystals other than halides to which it gave over 6 eV, HSE06 missed the measured gap, mostly an edge of absorption, by 0.65 eV on average, and was usually too narrow."}}, "run_times": {"this_property": ["Our DFT code, HSE06 single point with band energies (20 atoms, 24 k-points, bands at 3 k-points): 57 s on 16 vCPUs (AMD EPYC)."]}}